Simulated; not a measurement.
{"formula": "CaMn2Ge2", "space_group": "I4/mmm", "property": "phonon-limited electrical resistivity", "method": {"name": "Harmonic phonons and their coupling to each spin's electrons by linear response in PBEsol, without spin–orbit coupling, and then the Boltzmann equation with the spins held in the ground state's order, whose result our own script scales to the converged plasma energies", "program": "dft", "known_error": "It leaves out magnons and disorder of the spins, and in our tests it gave 0.24 to 0.79 times the measured resistivities of seven magnets that are ordered at 300 K, and Fe's current a polarisation of 21%, against 77% measured in a film (arXiv:2412.20531)."}, "notes": ["The mesh of phonons stands for a supercell 11 Å wide.", "The resistivity that is given without an axis is the inverse of the conductivity's mean over directions, any mean free path is a mean too, and each plasma energy a root mean square.", "Magnons and disorder of the spins are left out. They add to the resistivity and mix the two spins' currents, the more so the nearer the ordering temperature is, which isn't calculated here.", "A magnet's phonons are interpolated plainly, with no correction from the mesh for the Fermi surface, which can put λ a fifth or more off.", "These numbers are for spins that are held in order, which can itself make directions differ. If the real crystal orders only below 300 K, or not at all, then at 300 K its current isn't polarised, and any disordered moments may scatter more than the phonons do.", "It's in PBEsol since we don't run r²SCAN's linear response on magnets.", "The remaining notes are on the crystal's structure and ground state.", "r²SCAN can give a metal moments that are too large, or that the real one lacks, and can choose the wrong order.", "r²SCAN's large moments on Mn made several metals' volumes over 5% too large in our tests."], "caution": "Some of these results are doubtful; see the notes after them.", "structure": {"cell": {"a": 4.19, "c": 10.767}, "sites": [["Ca", "2a", 0, 0, 0], ["Mn", "4d", 0, 0.5, 0.25], ["Ge", "4e", 0, 0, 0.3826]], "relaxed_in": "r²SCAN", "starting_structure": "a measured one from the Crystallography Open Database"}, "values": {"resistivity_300K_microohm_cm": 79, "resistivity_by_axis_300K_microohm_cm": {"a": 71, "c": 100}, "current_weighted_mean_free_path_300K_nm": 3.5, "size_of_the_currents_spin_polarisation_percent": 0, "carriers_by_spin": {"each": {"plasma_energy_eV": 1.5, "states_at_fermi_level_per_eV_per_atom": 0.3, "electron_phonon_coupling_lambda": 0.3, "transport_electron_phonon_coupling": 0.31}}}, "ground_state": {"method": "r²SCAN", "program": "dft", "energy_above_hull_meV_per_atom": 0, "magnetic_order": "antiferromagnetic"}, "notes_on_the_results": {"notes": ["The ground state is a semimetal, whose bands overlap by under 0.5 eV, so the values depend strongly on where the functional puts the bands' edges. Two such crystals that we compared with measurements got only about a third of their measured resistivities.", "The values aren't for the structure given, but for the one to which it relaxes again in PBEsol, where its volume is 9.5% smaller and its cell's proportions change by 3%. The moments within its atoms' spheres are 28% below the ground state's.", "The two spins conduct alike along every direction, so the current isn't polarised.", "Any mean free path isn't scaled to the converged plasma energies, and its convergence wasn't checked. With an eighth of the points on the mesh for the Fermi surface, the resistivity differs by up to 5%. For any spin that carries much of the current, the full mesh's density of states is within 3% of the converged one. The phonons' own mesh wasn't refined. At q = (0.5, 0, 0.5) in the reciprocal axes of the cell that is given, where a distortion would double the primitive cell, the phonons are merely interpolated, so an instability there could be missed.", "In PBEsol the crystal relaxed again to a volume 10% smaller than the ground state's. So a difference from a value for the structure given may be partly the structure's."]}, "run_times": {"this_property": ["PBEsol single point, 2 runs (5 atoms, spin-polarised): 6 s (128 k-points) and 17 s (972 k-points) on 4 vCPUs (AMD EPYC).", "PBEsol relaxation (5 atoms, 400 k-points, spin-polarised, 6 steps): 17 s on 4 vCPUs (AMD EPYC).", "PBEsol DFPT electron–phonon coupling with its ground state and Boltzmann resistivity (5 atoms, 432 k-points, 16-point q-mesh, 8,192-point fine k- and q-mesh, spin-polarised): 24 min on 60 vCPUs (Intel Xeon).", "Together these used 24 vCPU-hours."]}}